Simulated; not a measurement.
{"formula": "C8H12N2O4", "space_group": "P-1", "property": "relaxed structure and formation energy", "method": {"name": "r²SCAN+rVV10", "program": "dft", "known_error": "On molecular and organic crystals with hydrogen in our tests, none with a Hubbard U, it put 14 formation energies 0.1 eV per atom below their measured enthalpies, and made volumes 5% too small, on average. Its competing phases and elements may have used any of our builds. Put on one zero, their energies agreed within 0.13 meV per atom in nine of ten, but about one magnetic run in fifty ended in another state."}, "notes": ["The hull is built from a list of measured and predicted phases of these elements, in the same method. Most of those were relaxed by a learned potential and then loosely by DFT, which in a few left the potential's cell as it was.", "The formation energy leaves out zero-point energy, which matters with so much hydrogen.", "The cohesive energy is relative to free atoms, and not to free molecules.", "An organic compound can lie far above the hull and still keep, since its bonds change only over high barriers.", "The groups are judged by their atoms' distances, and leave out bonds to metals.", "A label such as C1 counts that element's sites, in the structure's order.", "The formation energy is relative to graphite, H₂ molecules, O₂ molecules and N₂ molecules.", "Our list of phases has no other structure of this formula, so none was compared.", "In a crystal of molecules, the gap in r²SCAN+rVV10 was typically 35 to 45% narrower than by G₀W₀ in our tests."], "values": {"formation_energy_eV_per_atom": -0.405, "energy_above_hull_meV_per_atom": 180, "cohesive_energy_eV_per_atom": 4.66, "band_gap_eV": 3.34, "gap_is_direct": false, "least_direct_gap_eV": 3.35, "density_g_per_cm3": 1.45, "volume_Å3_per_atom": 8.82, "magnetic_order": "none", "covalent_groups_of_non_metals_per_formula_unit": {"C4H4N2": 1, "C2H4O2": 2}, "dimensions_of_bonding": 0, "is_polar": false, "nearest_neighbours_Å": {"H–O": 1.02, "C–H": 1.08, "C–O": 1.22, "C–N": 1.33}, "neighbours": {"C1, C2, C4 and C5": "1 H at 1.08 Å, 1 N at 1.33 Å and 1 C at 1.39 Å (N–C–C 121°)", "C3 and C6": "3 H at 1.09 to 1.10 Å and 1 C at 1.49 to 1.50 Å", "C7 and C8": "2 O at 1.22 to 1.33 Å (123° apart) and 1 C at 1.49 to 1.50 Å", "H1, H2, H3, H4, H5, H6, H7, H8, H9 and H10": "1 C at 1.08 to 1.10 Å", "H11 and H12": "1 O at 1.02 Å, facing 1 N at 1.68 Å (O–H···N 175°)", "O1 and O2": "1 C at 1.22 Å", "O3 and O4": "1 H at 1.02 Å and 1 C at 1.33 Å", "N1 and N2": "2 C at 1.33 Å (118° apart)"}, "lowest_mixture_of_other_formulas": [{"formula": "(NH4)2CO3·H2O", "space_group": "Pnma", "share_of_atoms": 0.327, "formation_energy_eV_per_atom": -0.855, "structure_is_from": "OQMD"}, {"formula": "C", "share_of_atoms": 0.288}, {"formula": "NH3·H2O", "space_group": "Pbca", "share_of_atoms": 0.269, "formation_energy_eV_per_atom": -0.675}, {"formula": "H2O", "space_group": "R-3", "share_of_atoms": 0.115, "formation_energy_eV_per_atom": -1.067, "structure_is_from": "the Materials Project"}], "energy_above_that_mixture_meV_per_atom": 180}, "structure": {"cell": {"a": 5.349, "b": 7.888, "c": 11.682, "alpha": 68.74, "beta": 87.71, "gamma": 90.5}, "sites": [["C", "2i", -0.008, 0.0478, 0.3783], ["C", "2i", 0.0148, 0.1653, 0.0073], ["C", "2i", 0.1572, 0.4064, 0.6516], ["C", "2i", 0.1878, 0.8956, 0.5552], ["C", "2i", 0.2007, 0.1043, 0.9465], ["C", "2i", 0.2998, 0.4593, 0.1933], ["C", "2i", 0.3453, 0.3122, 0.5991], ["C", "2i", 0.495, 0.6317, 0.851], ["H", "2i", -0.0134, 0.087, 0.2794], ["H", "2i", -0.0034, 0.3133, 0.6904], ["H", "2i", 0.0256, 0.2991, 0.0128], ["H", "2i", 0.0892, 0.5258, 0.5797], ["H", "2i", 0.1192, 0.4304, 0.1634], ["H", "2i", 0.2316, 0.4426, 0.7254], ["H", "2i", 0.2917, 0.4073, 0.2939], ["H", "2i", 0.3421, 0.8113, 0.5982], ["H", "2i", 0.363, 0.1892, 0.9024], ["H", "2i", 0.336, 0.6053, 0.1602], ["H", "2i", 0.4074, 0.8571, 0.869], ["H", "2i", 0.3863, 0.8553, 0.3607], ["O", "2i", 0.2934, 0.5586, 0.8962], ["O", "2i", 0.3536, 0.3236, 0.492], ["O", "2i", 0.4505, 0.1958, 0.1669], ["O", "2i", 0.4974, 0.2079, 0.6814], ["N", "2i", 0.1857, 0.9397, 0.9392], ["N", "2i", 0.1788, 0.9434, 0.4337]], "relaxed_in": "r²SCAN+rVV10", "before_relaxation": {"source": "a measured one from the Crystallography Open Database", "space_group": "P-1", "cell": {"a": 5.487, "b": 8.188, "c": 11.996, "alpha": 70.08, "beta": 86.67, "gamma": 89.93}, "sites": [["C", "2i", 0.0048, 0.0477, 0.3827], ["C", "2i", 0.0214, 0.1588, 0.0063], ["C", "2i", 0.1496, 0.3953, 0.6503], ["C", "2i", 0.1766, 0.8976, 0.5536], ["C", "2i", 0.1996, 0.0921, 0.9476], ["C", "2i", 0.3167, 0.4641, 0.1937], ["C", "2i", 0.3367, 0.3057, 0.5972], ["C", "2i", 0.4806, 0.6257, 0.8495], ["H", "2i", 0.0029, 0.085, 0.2986], ["H", "2i", 0.0146, 0.314, 0.6894], ["H", "2i", 0.0429, 0.2724, 0.0091], ["H", "2i", 0.0875, 0.495, 0.5875], ["H", "2i", 0.1643, 0.4461, 0.1604], ["H", "2i", 0.2243, 0.4354, 0.7089], ["H", "2i", 0.298, 0.4161, 0.2806], ["H", "2i", 0.3007, 0.8247, 0.595], ["H", "2i", 0.3402, 0.1616, 0.911], ["H", "2i", 0.3551, 0.5887, 0.1685], ["H", "2i", 0.407, 0.837, 0.87], ["H", "2i", 0.407, 0.851, 0.364], ["O", "2i", 0.2845, 0.5591, 0.8922], ["O", "2i", 0.356, 0.3215, 0.4929], ["O", "2i", 0.463, 0.2113, 0.1641], ["O", "2i", 0.4785, 0.2036, 0.6768], ["N", "2i", 0.1789, 0.9335, 0.9414], ["N", "2i", 0.181, 0.9446, 0.4361]]}}, "measured": ["Measured at 180 K: a = 5.487 Å, b = 8.188 Å, c = 11.996 Å, α = 70.08°, β = 86.67° and γ = 89.93° (Chemical communications (Cambridge, England), 2003; COD 7103921). The relaxed volume is 9.3% smaller. In the measured cell, the relaxed fractional coordinates put every atom but H within 0.14 Å of its measured place, and every H within 0.28 Å. A measured place of H is often rough, above all where it was found with X-rays, which hardly see H and put it too near the atom that it is bonded to."], "notes_on_the_results": {"notes": ["DFT reaches this structure both by itself and after a learned potential has taken the relaxation's first steps. No distortion of lower symmetry was looked for, except any that an order of spins or orbitals brings, so the crystal may be unstable against one.", "Its volume ends 9% smaller than in the measured structure from which it began. The calculation leaves out thermal and zero-point expansion.", "The strongest bonds, judged by their lengths, form separate C₄H₄N₂ and C₂H₄O₂ groups, and the shortest contact between those is H–N at 1.68 Å. Between atoms other than H it is O–N at 2.69 Å.", "No moments survive from a start with parallel spins.", "The band gap is indirect, from the zone-boundary point k = (0, 0, 0.5) to the zone-boundary point k = (0, 0.5, 0). The least direct gap lies at the zone-boundary point k = (0, 0, 0.5). Here k is in the reciprocal axes of the conventional cell."]}, "run_times": {"relaxation_and_ground_state": ["The learned potential PET-MAD, first guess at the structure, which DFT may not use (52 atoms): 44 s on 4 vCPUs (AMD EPYC).", "r²SCAN+rVV10 single point, 2 runs (52 atoms, 24 k-points, spin-polarised): 12 to 13 s each on 16 vCPUs (AMD EPYC).", "r²SCAN+rVV10 relaxation, 5 runs (52 atoms): from 13 s (24 k-points, 2 steps) to 35 s (24 k-points, 14 steps) on 16 vCPUs (AMD EPYC), summing to 1.8 min.", "r²SCAN+rVV10 single point with band energies, 2 runs (52 atoms, 24 k-points): 14 s (bands at 45 k-points) and 22 s (bands at 111 k-points) on 16 vCPUs (AMD EPYC).", "Together these used 48 vCPU-minutes."]}}